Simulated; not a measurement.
{"material": "amorphous Si₃₈Ca₃₅B₂₇ oxynitride with 19% N", "nominal_atomic_percent": {"B": 11.33, "Ca": 14.68, "N": 11.03, "O": 47.02, "Si": 15.94}, "how_its_cells_were_made": "The learned potential PET-MAD-S 1.6 cooled 6 melts of about 100 atoms (starting temperature 3800 to 4300 K) at 100 to 120 K/ps, with its pressure corrected to DFT's, to 45% of their starting temperature, and then to 300 K in a few ps. VASP, in r²SCAN+rVV10 without spin, then relaxed each glass's atoms and volume at 0 K. Springs kept the hot anions from pairing. So fast a quench leaves more disorder than a real glass has, and the composition may really crystallise or unmix.", "caution": "Some of these results are doubtful; see the notes after them.", "cell": "Number 6 of 6. One cell's values scatter about the glass's.", "atoms_in_the_cell": {"B": 11, "Ca": 15, "N": 11, "O": 47, "Si": 16}, "structure": {"method": "A learned potential's quench, last relaxed in r²SCAN+rVV10 by our DFT code.", "cubic_cell_side_angstrom": 10.719, "positions_angstrom": {"B": [[4.42, 3.37, 3.5], [5.34, 2.03, 5.51], [5.81, 0.62, 1.3], [1.79, 2.66, 9.41], [10.13, 3.34, 9.09], [4.02, 5.19, 5.55], [0.0, 5.04, 1.07], [10.07, 1.93, 3.18], [0.14, 7.53, 1.3], [2.6, 4.97, 3.65], [0.99, 4.2, 7.45]], "Ca": [[8.43, 5.9, 10.32], [6.7, 10.5, 6.56], [2.14, 1.39, 5.51], [7.15, 4.56, 4.75], [7.42, 8.31, 3.53], [4.04, 7.14, 3.35], [8.09, 2.65, 7.68], [1.24, 6.67, 9.25], [4.56, 1.11, 8.82], [0.74, 9.88, 2.78], [1.87, 2.53, 1.74], [9.4, 5.97, 6.94], [0.26, 0.14, 9.5], [3.92, 9.24, 0.45], [8.65, 2.31, 0.87]], "N": [[5.71, 8.46, 5.29], [6.92, 0.75, 0.57], [1.66, 8.48, 7.59], [8.69, 9.85, 9.68], [3.25, 3.96, 2.99], [0.68, 9.96, 5.23], [10.65, 6.27, 0.62], [0.82, 3.41, 8.68], [7.06, 8.56, 7.76], [5.7, 6.64, 7.63], [4.63, 0.49, 1.85]], "O": [[2.83, 5.33, 10.18], [9.15, 3.78, 5.87], [1.81, 5.99, 3.01], [9.35, 7.33, 8.7], [5.31, 5.73, 1.56], [2.85, 10.29, 9.35], [2.31, 0.9, 3.23], [9.39, 9.43, 7.03], [2.78, 5.36, 4.96], [6.72, 1.98, 5.12], [7.74, 6.88, 1.72], [3.16, 2.92, 9.08], [5.49, 8.22, 1.91], [5.1, 5.56, 4.83], [10.43, 1.16, 2.18], [8.99, 0.89, 5.75], [9.27, 4.38, 8.8], [4.04, 8.03, 9.06], [5.83, 9.55, 9.75], [6.33, 7.08, 10.23], [7.22, 4.06, 0.77], [1.54, 1.81, 10.41], [0.22, 2.54, 4.07], [4.04, 4.67, 6.81], [4.96, 1.5, 6.64], [4.52, 3.43, 0.52], [0.56, 7.29, 5.26], [8.69, 2.2, 3.4], [9.58, 2.18, 9.56], [10.44, 5.13, 4.22], [2.98, 9.2, 2.56], [7.73, 6.77, 5.52], [4.17, 10.53, 4.59], [0.81, 5.5, 7.4], [2.93, 8.3, 5.2], [4.39, 2.63, 4.69], [10.62, 3.82, 1.37], [5.24, 4.44, 9.1], [0.38, 0.84, 7.33], [1.07, 3.5, 6.18], [4.08, 9.76, 7.09], [6.86, 0.89, 8.57], [10.55, 7.56, 2.75], [7.57, 10.45, 3.94], [6.67, 4.2, 6.92], [0.63, 8.63, 0.75], [5.67, 3.48, 2.88]], "Si": [[7.19, 10.58, 9.84], [6.55, 7.49, 6.42], [3.58, 10.64, 3.03], [3.05, 9.11, 8.25], [3.86, 4.18, 9.92], [7.99, 1.15, 4.45], [10.28, 10.61, 6.34], [5.77, 7.95, 8.89], [1.4, 8.56, 5.92], [0.49, 6.52, 3.84], [5.74, 4.14, 1.36], [8.68, 8.78, 8.4], [5.45, 4.98, 7.59], [4.25, 9.2, 5.54], [6.26, 7.02, 1.16], [10.55, 3.76, 5.13]]}}, "density": {"method": "The volume that VASP's r²SCAN+rVV10 gave after the learned potential's quench.", "known_error": "It was 4% from the measured density (root mean square) in 45 oxide glasses and dense films.", "g_per_cm3": 2.8}, "thermal_conductivity": {"method": "Calculated by the harmonic theory of Allen and Feldman, in r²SCAN+rVV10 without spin, by our plane-wave PAW DFT code. That relaxed the cell's atoms again at its volume, to 0.003 eV/Å, and found its force constants by perturbation theory, at 500 eV and Γ. They were interpolated to 4×4×4 wavevectors, with the long-ranged forces of the Born charges. A mode's diffusivity sums its couplings to the others by the heat flux, and we gave that sum's delta function a Gaussian's standard deviation of 1.4 meV, which is four spacings of the lower half of the modes. The modes have Bose–Einstein statistics, and the structure is frozen at every temperature. Anharmonicity, the long free paths of sound waves, any electrons' heat and a film's interfaces are left out.", "known_error": "It usually reads low, and it failed its check on films. For about 55 bulk oxide glasses at room temperature, it gave a median 0.8 of the measured value, and 0.65 to 1.1 for eight in ten. About a quarter of those were measured as diffusivities, which we multiplied by our own heat capacities. For 19 oxide and nitride films the median was 0.8 too, but that range was 0.5 to 1.6, and it predicted the changes between one laboratory's films no better than assuming none. In–Zn and In–Ga–Zn oxides read 0.45 to 0.75, and no oxide of Hf or Zr could be checked. Other temperatures are nearly unchecked, and the cold values can be much lower still, as Si₃N₄'s was at 100 K.", "at_300_k_w_per_m_k": 0.831, "along_x_y_and_z_at_300_k_w_per_m_k": [0.815, 0.837, 0.84], "by_temperature_w_per_m_k": {"100 K": 0.453, "150 K": 0.611, "200 K": 0.712, "250 K": 0.781, "300 K": 0.831, "400 K": 0.896, "500 K": 0.935, "600 K": 0.961}}, "dielectric_response": {"method": "Perturbation theory in r²SCAN+rVV10 by our DFT code, on a shifted 2×2×2 mesh, with the ions' part from the harmonic modes at Γ. One soft mode can dominate that part in a cell.", "known_error": "These weren't themselves checked against measurements. In 356 oxide cells both constants were a median 2% above those of a method in VASP, whose static constant erred by about 25% against measured oxides. That one was 1.6 to 1.8 times too high for five of nine films with much La or Zr, and only 0.4 to 0.6 of the four highest measured constants, those of Nb₂O₅, SrTa₂O₆, LaLuO₃ and a bismuth borate.", "electronic_dielectric_constant": 2.93, "static_dielectric_constant": 9.76, "mean_born_charges_e": {"B": 2.01, "Ca": 2.41, "N": -2.08, "O": -1.8, "Si": 3.1}}, "notes_on_the_results": {"caution": ["In this cell, as last relaxed in r²SCAN+rVV10 by our DFT code, boron has only two neighbours within 2 Å at 2 of 11 sites. The learned potential's fast quench often leaves such atoms, which a real glass needn't have. In r²SCAN+rVV10, cells with them typically have a harmonic mode at 1,800 to 2,100 cm⁻¹, which cells without them lack."]}, "run_times": ["r²SCAN+rVV10 relaxation, perturbation theory with a field and Allen–Feldman sums in our DFT code (100 atoms): 424 s on 16 vCPUs (AMD EPYC)."]}